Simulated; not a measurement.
{"formula": "MgAu8Ga2", "space_group": "P-1", "property": "relaxed structure and formation energy", "method": {"name": "r²SCAN", "program": "dft", "known_error": "On alloys and other crystals with few anions or none in our tests, it missed measured formation enthalpies by 0.05 eV per atom and volumes by 1.5% on average. Its competing phases and elements may have used any of our builds. Put on one zero, their energies agreed within 0.13 meV per atom in nine of ten, but about one magnetic run in fifty ended in another state."}, "notes": ["A learned potential took the relaxation's first steps, and DFT finished it. No distortion of lower symmetry was looked for, except any that an order of spins or orbitals brings, so the crystal may be unstable against one.", "The values with spin–orbit coupling rest on a further run, with no atom moved. All the others leave it out.", "The hull is built from a list of measured and predicted phases of these elements, in the same method. Most of those were relaxed by a learned potential and then loosely by DFT, which in a few left the potential's cell as it was.", "In our tests the cohesive energies of 22 transition metals missed by 0.4 eV per atom on average, and a compound carries its elements' errors in proportion.", "The states at the Fermi level are averaged over about 0.1 eV.", "A label such as Au1 counts that element's sites, in the structure's order.", "The formation energy is relative to hcp Mg, fcc Au and α-Ga.", "Our list of phases has no other structure of this formula, so none was compared."], "values": {"formation_energy_eV_per_atom": -0.218, "energy_above_hull_meV_per_atom": 19, "cohesive_energy_eV_per_atom": 3.38, "band_gap_eV": 0.0, "states_at_fermi_level_per_eV_per_atom": 0.22, "unenhanced_sommerfeld_coefficient_mJ_per_K2_per_mol_of_atoms": 0.52, "density_g_per_cm3": 14.89, "volume_Å3_per_atom": 17.63, "magnetic_order": "none", "formation_energy_with_spin_orbit_eV_per_atom": -0.223, "band_gap_with_spin_orbit_eV": 0.0, "states_at_fermi_level_with_spin_orbit_per_eV_per_atom": 0.22, "dimensions_of_bonding": 3, "is_polar": false, "nearest_neighbours_Å": {"Au–Ga": 2.58, "Mg–Au": 2.81}, "neighbours": {"Mg": "10 Au (4 at 2.81, 2 at 2.86 and 4 at 2.90 Å)", "Au1": "2 Ga at 2.60 and 2.67 Å, 1 Mg at 2.81 Å and 8 Au at 2.82 to 3.13 Å", "Au2": "3 Ga (1 at 2.66, 1 at 2.68 and 1 at 2.70 Å), 1 Mg at 2.86 Å and 8 Au at 2.90 to 3.13 Å", "Au3": "2 Ga at 2.58 and 2.62 Å, 1 Mg at 2.81 Å and 7 Au at 2.85 to 3.04 Å", "Au4": "1 Ga at 2.76 Å, 9 Au at 2.84 to 3.19 Å and 2 Mg at 2.90 Å", "Ga": "8 Au at 2.58 to 2.76 Å"}, "lowest_mixture_of_other_formulas": [{"formula": "Au3Ga2", "space_group": "Pnma", "share_of_atoms": 0.455, "formation_energy_eV_per_atom": -0.187, "structure_is_from": "Alexandria"}, {"formula": "Mg2Au9", "space_group": "C2/m", "share_of_atoms": 0.455, "formation_energy_eV_per_atom": -0.304, "structure_is_by_analogy": true}, {"formula": "MgAu10", "space_group": "C2/m", "share_of_atoms": 0.091, "formation_energy_eV_per_atom": -0.155, "structure_is_by_analogy": true}], "energy_above_that_mixture_meV_per_atom": 19}, "structure": {"cell": {"a": 4.847, "b": 6.128, "c": 7.423, "alpha": 108.75, "beta": 105.43, "gamma": 99.1}, "sites": [["Mg", "1a", 0, 0, 0], ["Au", "2i", 0.1838, 0.9658, 0.3803], ["Au", "2i", 0.2114, 0.4461, 0.339], ["Au", "2i", 0.2939, 0.6514, 0.0453], ["Au", "2i", 0.3737, 0.8595, 0.761], ["Ga", "2i", 0.267, 0.3772, 0.684]], "relaxed_in": "r²SCAN", "before_relaxation": {"source": "a calculated one from the Alexandria database", "space_group": "P-1", "cell": {"a": 4.888, "b": 6.213, "c": 7.498, "alpha": 108.81, "beta": 105.61, "gamma": 98.58}, "sites": [["Mg", "1a", 0, 0, 0], ["Au", "2i", 0.1847, 0.9643, 0.3793], ["Au", "2i", 0.2119, 0.444, 0.3364], ["Au", "2i", 0.2931, 0.6512, 0.0438], ["Au", "2i", 0.3705, 0.8601, 0.7597], ["Ga", "2i", 0.2651, 0.3743, 0.6815]]}}, "notes_on_the_results": {"notes": ["The relaxed crystal is itself among the listed phases, one from Alexandria.", "No lower state came from starting with parallel spins."]}, "run_times": {"relaxation_and_ground_state": ["The learned potential PET-MAD, first guess at the structure, which DFT may not use (11 atoms): 13 s on 4 vCPUs (AMD EPYC).", "r²SCAN single point (11 atoms, 60 k-points, spin-polarised): 23 s on 4 vCPUs (AMD EPYC).", "r²SCAN single point, 4 runs (11 atoms): from 8 s (200 k-points, light settings) to 18 s (539 k-points) on 16 vCPUs (AMD EPYC), summing to 51 s.", "r²SCAN relaxation, 2 runs (11 atoms, 5 steps): 27 s (210 k-points) and 42 s (539 k-points) on 16 vCPUs (AMD EPYC).", "r²SCAN single point with band energies (11 atoms, 240 k-points, bands at 664 k-points): 33 s on 16 vCPUs (AMD EPYC).", "r²SCAN single point with density of states (11 atoms, 96 k-points, 768-point k-mesh for the density of states): 16 s on 16 vCPUs (AMD EPYC).", "r²SCAN+SOC single point with density of states (11 atoms, 96 k-points, 768-point k-mesh for the density of states): 80 s on 16 vCPUs (AMD EPYC).", "Together these used 69 vCPU-minutes."]}}